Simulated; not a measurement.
{"formula": "VPdPt", "space_group": "Cmcm", "property": "electric field gradients and quadrupole couplings", "method": {"name": "r²SCAN", "program": "our DFT code", "known_error": "These runs use our DFT code's usual PAW data, as the ground state did."}, "notes": ["The gradients are for atoms at rest. Vzz is the tensor's principal value of largest size. A coupling is the size of eQVzz/h, for the isotope's tabulated quadrupole moment Q (Stone, IAEA, INDC(NDS)-0833, 2021).", "Spin–orbit coupling is left out, which can move the gradients at and beside Pt. In our tests it moved some heavy elements' by next to nothing, and Bi's in Bi₂Se₃ by over half.", "We haven't compared a gradient at Pt with measurement, so the known error doesn't cover it.", "The gradients are those of the magnetic state, whose order, uneven filling of the orbitals or slight distortion can give a site a gradient or an asymmetry that the structure's symmetry forbids. Where it makes a site's atoms differ, the largest is given. An NQR line leaves out the hyperfine field of that order, which would split it.", "The remaining notes are on the crystal's structure and ground state.", "r²SCAN can give a metal moments that are too large, or that the real one lacks, and can choose the wrong order."], "caution": "Some of these results are doubtful; see the notes after them.", "structure": {"cell": {"a": 2.73, "b": 14.414, "c": 4.428}, "sites": [["V", "4c", 0, 0.0554, 0.25], ["Pd", "4c", 0, 0.7184, 0.25], ["Pt", "4c", 0, 0.3957, 0.25]], "relaxed_in": "r²SCAN", "starting_structure": "a calculated one from the Alexandria database"}, "values": {"sites": {"V": {"Vzz_1e21_V_per_m2": 1.99, "asymmetry": 0.09, "isotope": "51V", "quadrupole_coupling_size_MHz": 2.5, "highest_NQR_line_MHz": 0.535}, "Pd": {"Vzz_1e21_V_per_m2": 4.21, "asymmetry": 0.13, "isotope": "105Pd", "quadrupole_coupling_size_MHz": 67.2, "highest_NQR_line_MHz": 20.1}, "Pt": {"Vzz_1e21_V_per_m2": -8.69, "asymmetry": 0.25, "Vzz_axis": "along a (towards a neighbouring Pt)"}}}, "ground_state": {"method": "r²SCAN", "program": "our DFT code", "energy_above_hull_meV_per_atom": 17, "magnetic_order": "antiferromagnetic"}, "notes_on_the_results": {"notes": ["By Löwdin's projections in our DFT code, Pt's d orbitals hold 8.92 electrons, and dxy + dx²−y² − (dxz + dyz)/2 − dz² is +0.01, with z along the axis of Vzz. These counts move charge from anions to cations, so they compare only between sites with like neighbours, and to about 0.03 electron. A positive imbalance makes Vzz more positive, but uneven p orbitals, which aren't counted, often outweigh it.", "The gradient at Pd and Pt is what is left of large parts that cancel. In our repeats of gradients over 0.3 × 10²¹ V/m² that passed our other checks, our DFT code's and VASP's sizes differed by over a quarter at 3 of 36 sites of Pd.", "At V and Pd, a coarser mesh of k-points may change the gradient by up to a quarter, or by 0.04 × 10²¹ V/m² where it is small.", "The remaining notes are on the crystal's structure and ground state.", "The crystal lies 17 meV per atom above another structure of this formula, one from our own calculations in space group Cmcm too but with its atoms arranged differently.", "A non-collinear magnetic order, of which none was calculated, is likely to be lower."]}, "run_times": {"this_property": ["Our DFT code, r²SCAN single point with electric field gradients (12 atoms, 1,152 k-points, spin-polarised): 1.9 min on 16 vCPUs (Intel Xeon).", "Our DFT code, r²SCAN single point with electric field gradients on a coarser k-mesh as a check (12 atoms, 540 k-points, spin-polarised): 89 s on 16 vCPUs (Intel Xeon).", "Our DFT code, r²SCAN single point (12 atoms, 540 k-points, spin-polarised): 96 s on 16 vCPUs (AMD EPYC).", "Together these used 79 vCPU-minutes."]}}